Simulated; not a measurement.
{"formula": "Sr2Ca2Bi2S", "space_group": "I4/mmm", "property": "large polarons", "method": {"name": "r²SCAN+rVV10, by Fröhlich's model and Feynman's solution of it, from the band masses, the Born charges and the vibrations at Γ, with the response to a field in r²SCAN", "program": "dft", "known_error": "In our tests on six simple semiconductors and halides, the electrons' coupling lay within 20% of the value that follows from measurements in five (listed by Devreese, arXiv:cond-mat/0004497) and was half of it in CuCl (whose measured phonon we took from memory), and holes, edges of d or f bands and compounds of Pb, Bi or Po weren't tested."}, "notes": ["Spin–orbit coupling is left out. Where an edge is made of the levels of Bi, other than s levels, it can change that carrier's mass severalfold, and the other values change with the mass.", "Masses are in electron masses, at the polar phonons' energy from each band edge, and α is the Fröhlich coupling. The model leaves out short-range forces, which can trap a carrier whatever its α.", "Here k is in the reciprocal vectors of the cell that is given.", "The remaining notes are on the crystal's structure and ground state.", "Without spin–orbit coupling, the gap in r²SCAN+rVV10 of a compound of Pb, Bi or Po can be far wider than the real one, as it is in PbTe and Bi₂Te₃.", "With spin–orbit coupling a gap in r²SCAN+rVV10 is usually too narrow, so it needn't be nearer the real one than the gap without."], "caution": "Some of these results are doubtful; see the notes after them.", "structure": {"cell": {"a": 5.201, "c": 17.346}, "sites": [["Sr", "4e", 0, 0, 0.1738], ["Ca", "4c", 0, 0.5, 0], ["Bi", "4e", 0, 0, 0.3684], ["S", "2a", 0, 0, 0]], "relaxed_in": "r²SCAN+rVV10", "starting_structure": "a calculated one from the Alexandria database"}, "values": {"electron_frohlich_coupling": 1.05, "electron_polaron_binding_meV": 18, "electron_polaron_mass_m_e": 0.33, "hole_frohlich_coupling": 1.55, "hole_polaron_binding_meV": 26, "hole_polaron_mass_m_e": 0.55, "mean_longitudinal_polar_phonon_meV": 17}, "ground_state": {"method": "r²SCAN+rVV10", "program": "dft", "energy_above_hull_meV_per_atom": 0, "magnetic_order": "none"}, "notes_on_the_results": {"notes": ["ε∞ is 9.14 and ε₀ is 24.6, and 1/ε∞ − 1/ε₀, as a mean over directions, is 0.0676. The longitudinal polar modes that screen most lie between 8 and 26 meV. One mean stands for them only roughly.", "Electrons, at the zone-boundary point k = (0, 0, 1): the conductivity mass is 0.27, and α uses ⟨√m⟩² = 0.29. Summed over the polar modes, α is 1.05, and with a mean phonon of 17 meV the length √(ħ/2mω) is 27.6 Å. The polaron is bound by 18.1 meV, and its mass is 0.33. With the band's anisotropy, the coupling adds to the polaron's mass, to first order, as α = 1.24 would in a round band. By direction and band, the masses run from about 0.19 to 0.99 or more, so one mass stands for them only roughly.", "Holes, at Γ: the conductivity mass is 0.35, and α uses ⟨√m⟩² = 0.57. Summed over the polar modes, α is 1.55, and with a mean phonon of 16 meV the length √(ħ/2mω) is 20.2 Å. The polaron is bound by 26.1 meV, and its mass is 0.55. With the band's anisotropy, the coupling adds to the polaron's mass, to first order, as α = 2.53 would in a round band. By direction and band, the masses run from about 0.097 to 2.0 or more, so one mass stands for them only roughly. The band is no ellipsoid, and by a rough estimate its warping could change the polaron's mass by a tenth to a fifth.", "Each band within 0.12 eV of an edge is calculated out to 0.4 Å⁻¹ from it, and interpolated smoothly between the calculated directions. The conductivity mass is from the carriers' mean squared speed in those bands, by Boltzmann's weights. Their kT is set to two fifths of the phonons' energy, so that a parabolic band's current would be carried at that energy.", "For the coupling and the range of masses, a band is taken as a parabola in each direction, which understates α and the polaron's mass where it flattens further out. Where it doesn't reach the phonons' energy, the parabola is fitted where it comes nearest to that, and is rough. In the coupling, a split-off band counts by its Boltzmann factor at 300 K, or is left out if it's over 0.04 eV away and flat in some direction. A polaron's mass is the conductivity mass times the factor that Feynman's whole solution gives for the ellipsoid that best fits its band.", "With so narrow a calculated gap, ε∞ and a light band's mass can be far off, and the polarons' values with them."]}, "run_times": {"this_property": ["r²SCAN+rVV10 finite-difference Γ-point phonons with their ground state (7 atoms, 100 k-points): 35 s on 16 vCPUs (Intel Xeon).", "r²SCAN DFPT permittivity and Born charges with their ground state (7 atoms, 100 k-points, 8×8×8 k-mesh for the density and further k-points of its own for the field's response): 34 s on 16 vCPUs (AMD EPYC).", "r²SCAN+rVV10 single point with band energies, 2 runs (7 atoms, 36 k-points, bands at 49 k-points): 11 s each on 4 vCPUs (Intel Xeon).", "r²SCAN+rVV10 single point with band energies (7 atoms, 36 k-points, bands at 169 k-points): 54 s on 4 vCPUs (Intel Xeon).", "Together these used 23 vCPU-minutes."]}}